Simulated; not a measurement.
{"defect": "interstitial C", "place": "0.5 Å into the amorphous Al₂O₃ from interface 2, the C face, (000-1), of 4H-SiC under Al₂O₃", "stack": "Al₂O₃ on 4H-SiC(0001)", "series": ["interstitial C in a stack of Al₂O₃ on 4H-SiC(0001), by its depth at interface 2, the C face, (000-1), of 4H-SiC under Al₂O₃"], "model": "The clean cell has 285 atoms and is 11.1 × 11.1 Å in the plane. It repeats 12 Å of 4H-SiC and 12 Å of amorphous Al₂O₃, with no vacuum. The cell is a periodic stack of 12 Å of 4H-SiC(0001), at its own r²SCAN lattice in the plane, and 12 Å of amorphous Al₂O₃, of about 3.1 g/cm³. The channel's two faces have 13 Si–O, 7 C–Al, 6 C–O, 2 C–H and 2 Si–H bonds. The film has just enough oxygen to close every shell. The learned potentials NEP89 and PET-MAD melted the film and cooled it over about 90 ps, with restraints that kept the faces' chosen bonds, the layers and a small dipole, and kept it from crystallising. It was chosen from several such quenches for a clean gap and a weak field in the channel, in r²SCAN. r²SCAN made and undid 12 defects in it, to let it settle, and relaxed its atoms and its period. A real interface has many local structures, and this is only one model. The disorder of so small a cell leaves a built-in field of about 0.9 V/nm in the film, in HSE06, which shifts its levels with depth.", "method": "Plane-wave PAW DFT in our DFT code, with waves that fade out about a cutoff of 510 eV and end at 561, the one k-point (¼, ¼, ¼) and 0.01 eV of Gaussian smearing. The meta-GGA r²SCAN and the screened hybrid HSE06 each relaxed all the atoms, at a fixed lattice. The learned potential PET-MAD, which knows no charge, relaxed 78 starts near this site and proposed 30 forms. Rough neutral single points, and then the relaxed states' orbitals, suggested which charges could be stable with the Fermi level between about -1.6 and 3.3 eV on HSE06's scale below. No charge past ±4 was tried, nor past ±2 in a cell that differs from the clean one only by an O atom or an added H. r²SCAN relaxed the likeliest forms, and some that were built by rule, with the charge +2, +1, 0, −1, −2, −3 or −4. In each charge that it held, it also relaxed any new form among the lowest two that another learned potential found from those forms and 32 or more distortions. That search had two rounds, whose starts and forms are counted together, repeats included. The second had more and other distortions, and handed up to twice as many forms to r²SCAN. In the end each charge's Gaussian was moved across the layers from the defect's centre, by its fitted dipole over that charge and by 4 Å at most. The dipole was fitted again there, and that correction is the one used unless it gave a lower energy. The forms were then ranked again. HSE06 relaxed the lowest of them and further starts, with the charge +2, +1, 0, −1, −2, −3 or −4. Each charge's lowest state was then solved again, in every functional, with a free spin and a search for lower electronic states. A charge counts only if it stays at the defect. Its periodic images are removed by this study's own solution of Komsa and Pasquarello's model, with a Gaussian charge and a fitted dipole between layers of calculated permittivity, lined up at the far atoms. As a check, HSE06 relaxed each state again in a cell of twice the area, without that search. A layer's band edges are calculated apart, in the same functional on a k-mesh, and lined up by the potential at its inner atoms. They are the bulk material's, and lack a thin layer's confinement, though a monolayer's are those of the lone sheet. A crystal's have r²SCAN's shift from spin–orbit coupling, which nothing else has, and a glass's lie in the tails of its bands. No energy has vibrations or temperature.", "known_errors": "Against 10 measured levels of dangling bonds at Si and SiC under SiO₂, HSE06 was 0.58 eV off on average (28% of the gap). That failed our check, as it did no better between like cases than predicting no change. On Si its +1/0 levels were on average 0.31 eV too low (28%), and its 0/−1 levels 0.13 eV too high (12%). On SiC those of a C adatom over a second-layer C, which may not be the measured centre, were 2.01 eV too high (62%). On the hollow site, which was tried afterwards, its +1/0 level was 0.43 eV too low (13%), and its 0/−1 level 0.92 eV too high (28%). Against 46 measured levels of main-group defects in bulk crystals, placed in the middle of such stacks' channels, HSE06 gave a value for 43, and was 0.13 eV off on average (7% of the gap). That missed our marks, but beat predicting no change between like cases. Against 24 measured levels of transition metals placed likewise, HSE06 was 0.18 eV off on average (13% of the gap). That passed our check. Against 9 measured levels in insulators, which are less surely assigned, HSE06 gave a value for 7, and was 0.54 eV off on average (8% of the insulator's calculated gap), mostly too low. That missed our marks, but beat predicting no change between like cases. Against 36 measured valence offsets at insulators, HSE06 was 0.73 eV off on average (36% of their size), mostly too low. That missed our marks, but beat predicting no change between like cases. HSE06's isotropic hyperfine couplings were a median of 22% from 9 measured ones. That missed our marks, but beat predicting no change between like cases. This stack's HSE06 barrier for holes from 4H-SiC into amorphous Al₂O₃, at its (0001) face, is 0.25 eV (14%) under one laboratory's measurement. This stack's HSE06 barrier for electrons from 4H-SiC into amorphous Al₂O₃, at its (0001) face, is 0.89 eV (57%) under one laboratory's measurement. A 4×4 k-mesh moved r²SCAN's formation energies of seven defects by up to 0.03 eV (about 1%) in a stack on Si that is 12 Å wide, and a Si vacancy's by 0.18 eV (about 5%) in one of 11 Å. The search for forms had one round unless the method says two, and it can miss a lower one, above all in a glass. After one round, a harder search put some charge over 0.1 eV lower in r²SCAN in 18 of 70 random defects, by 0.55 eV on average (19% of those formation energies) and up to 1.3. After two, a third round did so in 8 of 50 others, by 0.47 eV on average (23% of those formation energies) and up to 1.0. A state with fewer than two unpaired electrons had our DFT code's light search for lower electronic states, and its standard one lowered none of 180 such states. In 139 defects, VASP's r²SCAN levels on the same structures differed by 0.02 eV on average (0.8% of the first layer's HSE06 gap).", "notes": ["In HSE06 these atoms have left their sites in the clean stack, by up to 2.6 Å: in charge 0 and −1, O170; in charge −2, −3 and −4, O170 and O171. The energies and levels of such a charge include that rearrangement.", "In HSE06's charge +2, +1 and −4 the stack has rebonded well beyond the defect, and an atom over 5 Å away has moved by over 1 Å. Its energy and levels include that rearrangement.", "In HSE06's charge −4 the added atom has pushed one of the stack's own over 2 Å away. The place given is the added atom's, and the trap may lie several Å from it.", "A cell of twice the area moves HSE06's energy of charge −2 by -0.18 eV and −4 by -0.22 eV, so the values aren't converged to better than that.", "In a cell of twice the area, charge −1, −2 and −3 relaxed to other bonds, which is part of its change there.", "The defect may have further levels in its own layer's wider gap, since a charge whose orbital lies in the bands of 4H-SiC can't be kept on it here.", "A level within about 1 eV of an edge of amorphous Al₂O₃ may be that of a carrier which the glass traps by itself, beside the defect.", "In charge +2 it lies 1.1 Å into the 4H-SiC from interface 2, the C face, (000-1), of 4H-SiC under Al₂O₃.", "In charge +1 it lies 1.0 Å into the 4H-SiC from interface 2, the C face, (000-1), of 4H-SiC under Al₂O₃.", "In HSE06 the conduction band of amorphous Al₂O₃ reaches into the gap of 4H-SiC, to 3.03 eV, so a level or a Fermi level over that lies in that band.", "At a level outside the gap of 4H-SiC, one of the two charges would in time give its carrier to those bands. It stays at the defect here, since this thin cell's gap is wider or its own atoms hold it."], "conventions": "Edges, levels and orbitals count from each functional's own valence edge of 4H-SiC, where that layer comes nearest to the defect. A formation energy has the Fermi level there, and exchanges atoms with graphite. A solid element has its r²SCAN structure, a dense k-mesh, and no spin unless it's Cr, Mn, Fe, Co or Ni. Atoms keep their numbers in the clean stack. The near atoms' places count from the defect's centre, with z across the layers. Each is at its periodic image nearest that, so a bond may cross the cell's edge. An IAO charge is an atom's charge in our DFT code's intrinsic atomic orbitals. A distortion includes any shift of whole layers against each other, which so small a cell can exaggerate.", "band_edges_eV": {"HSE06": {"4H-SiC": {"valence": 0.0, "conduction": 3.13}, "amorphous Al₂O₃": {"valence": -2.41, "conduction": 3.03}}, "HISS": {"4H-SiC": {"valence": 0.0, "conduction": 3.67}, "amorphous Al₂O₃": {"valence": -2.74, "conduction": 3.77}}, "TASK": {"4H-SiC": {"valence": 0.0, "conduction": 2.96}, "amorphous Al₂O₃": {"valence": -2.22, "conduction": 3.9}}, "r²SCAN": {"4H-SiC": {"valence": 0.0, "conduction": 2.6}, "amorphous Al₂O₃": {"valence": -1.97, "conduction": 2.4}}, "G₀W₀ from HSE06, in the bulk crystal, on HSE06's scale, with no like correction to the defect's levels": {"known_error": "G₀W₀'s edges aren't shown to be better than the hybrids'. It has no vertex terms or vibrations, its gap of Si is 1.41 eV, or 26% over the 1.12 measured at room temperature, and a start from r²SCAN made seven crystals' gaps 6 to 15% narrower.", "4H-SiC": {"valence": -0.68, "conduction": 3.01}}}, "lowest held charges as the Fermi level rises through the gap of 4H-SiC": {"HSE06": ["+2", "0", "−2 (with carriers in a trap beside the site)", "−3 (with carriers in a trap beside the site)"], "HISS": ["+2", "0", "−2 (with carriers in a trap beside the site)", "−3 (with carriers in a trap beside the site)"], "TASK": ["+2", "0", "−2 (with carriers in a trap beside the site)", "−3 (with carriers in a trap beside the site)", "−4 (with carriers in a trap beside the site)"], "r²SCAN": ["+2", "0", "−2 (with carriers in a trap beside the site)", "−3 (with carriers in a trap beside the site)"]}, "U = E(q+1) + E(q−1) − 2E(q), in eV, by q": {"+1": {"HSE06": -0.49, "HISS": -0.47, "TASK": -0.7, "r²SCAN": -0.45}}, "to_add_to_HSE06's_formation_energies_eV": {"with C from 4H-SiC that is in equilibrium with the element Si": 0.55}, "agreement_of_the_functionals": {"formation_energies_of_one_sign": "6 of 7"}, "run_times": ["r²SCAN relaxation in our DFT code, 61 runs (285 to 286 atoms): 49 to 891 s each on 16 vCPUs (AMD EPYC, AMD EPYC 9755, Intel Xeon, Intel Xeon 6975P-C).", "search of the defect's forms with the learned potential PET-MAD, 2 runs (286 atoms): 797 to 801 s each on 16 vCPUs (AMD EPYC).", "r²SCAN single point with a search for lower states in our DFT code, 11 runs (285 to 286 atoms): 80 to 1,121 s each on 16 vCPUs (AMD EPYC, Intel Xeon).", "r²SCAN rough single points on the proposed forms in our DFT code, 7 runs (286 atoms): 69 to 302 s each on 16 vCPUs (AMD EPYC, Intel Xeon).", "relaxations with a learned potential, and not DFT, 14 runs (286 atoms): 6 to 30 s each on one shared H100.", "HSE06 relaxation in our DFT code, 11 runs (285 to 286 atoms): 221 to 2,613 s each on 16 vCPUs (AMD EPYC, Intel Xeon, Intel Xeon 6975P-C, Intel Xeon Platinum 8488C).", "HSE06 single point with a search for lower states in our DFT code (285 atoms): 33 s on one H200.", "HSE06 single point with a search for lower states in our DFT code, 14 runs (286 atoms): 30 to 55 s each on one H100.", "r²SCAN single point with a search for lower states in our DFT code (286 atoms): 13 s on one H100.", "HISS single point with a search for lower states in our DFT code, 7 runs (286 atoms): 44 to 77 s each on one H100.", "HISS single point with a search for lower states in our DFT code (285 atoms): 75 s on one H200.", "TASK single point with a search for lower states in our DFT code, 7 runs (286 atoms): 10 to 16 s each on one H100.", "TASK single point with a search for lower states in our DFT code (285 atoms): 85 s on 16 vCPUs (AMD EPYC).", "r²SCAN relaxation in our DFT code (285 atoms): 21 s on one H100.", "HSE06 relaxation in our DFT code, 8 runs (570 to 571 atoms): 29 to 78 s each on one H100."]}